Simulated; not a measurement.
{"formula": "Sc4AuSnO", "space_group": "Cmcm", "property": "optical response and colour of a metal", "method": {"name": "r²SCAN", "program": "dft", "known_error": "In our tests on 21 metals, its reflectance near 633 nm missed the measured one by 4 percentage points in the median, but by 19 to 28 in copper, TiN and AuAl₂, and in an earlier test by 38 in VN."}, "notes": ["The spectrum is that of independent particles, without local fields or spin–orbit coupling. The free electrons' damping isn't calculated, but taken as 0.1 eV. The transitions between bands are smeared by 0.1 eV, and their lifetimes, which would smooth peaks and dips, are left out.", "A reflectance is a flat surface's at normal incidence, and the colour is that of its mirror reflection in daylight. They and ε are means over polarisations. The film is free-standing and has that mean ε, and the sunlight is AM1.5G. The sphere is far smaller than the wavelength, and a value for a range is a mean over photon energy.", "The lowest plasmon is taken as the first energy at which ε₁ rises through zero with an ε₂ under 2, or under 5 if that zero is sharp. The strongest peak of energy loss can lie far higher. Over 8 eV ε₁ often grazes zero, so the plasmon can be many eV wide, and another zero could have counted. Its energy hasn't been tested against measurement."], "structure": {"cell": {"a": 6.065, "b": 14.763, "c": 6.067}, "sites": [["Sc", "4c", 0, 0.067, 0.25], ["Sc", "4c", 0, 0.4108, 0.25], ["Sc", "8d", 0.25, 0.25, 0], ["Au", "4c", 0, 0.8813, 0.25], ["Sn", "4c", 0, 0.6076, 0.25], ["O", "4c", 0, 0.2555, 0.25]], "relaxed_in": "r²SCAN", "starting_structure": "a calculated one from the Alexandria database"}, "values": {"unscreened_plasma_energy_of_free_electrons_eV": 1.9, "least_unscreened_plasma_energy_over_polarisations_eV": 1.18, "polarisation_of_plasmon_and_onset": "along a", "lowest_plasmon_eV": 13.38, "interband_onset_eV": null, "reflectance_percent": {"450 nm": 43, "550 nm": 47, "633 nm": 50, "650 nm": 49}, "permittivity_at_633_nm": {"ε1": 1.9, "ε2": 18}, "interband_ε2": {"0.5 eV": 24, "0.75 eV": 39, "1 eV": 37, "1.25 eV": 26, "1.5 eV": 19, "2 eV": 17, "3 eV": 10, "5 eV": 6.6}, "colour_CIELAB": {"L*": 75, "a*": 1, "b*": 5, "C*": 5}, "sunlight_absorbed_by_an_opaque_piece_percent": 49, "daylight_through_a_10_nm_film_percent": 30, "width_of_hyperbolic_range_eV": 0.0, "absorption_of_a_small_sphere_in_water_um2_per_um3": {"400 to 700 nm": 19, "700 to 1350 nm": 6.0}, "mean_interband_ε2_from_800_to_2500_nm": 31}, "ground_state": {"method": "r²SCAN", "program": "dft", "energy_above_hull_meV_per_atom": 77, "magnetic_order": "none"}, "notes_on_the_results": {"notes": ["The free electrons' plasma energy is 1.90 eV (2.2 along a, 1.2 along b and 2.1 along c). The plasmon is given for light polarised along a, where the crystal conducts best. That polarisation's ε₁ first rises through zero at 0.35 eV, but with an ε₂ of 25 that is too damped to count as a plasmon. The lowest zero that is sharp, or has little loss, is the plasmon at 13.38 eV.", "Up to 8 eV, the mean ε₂ of the transitions between bands has a local peak of 41 at 0.8 eV. For light polarised along a, the ε₂ of the transitions between bands is already over 1 at 0.3 eV, the lowest energy that is looked at, so no onset is given. A clear window, in which it stays under 1 just above the plasmon, is looked for only where the plasmon lies under 5 eV.", "At 633 nm, depending on the polarisation, it reflects 46% along a, 54% along b and 48% along c, a contrast of 8 points.", "The absorption of a small sphere of it in water has no strong, clear peak between 0.5 and 5 eV, but rises to 62 μm² per μm³ by 5 eV. The sphere's plasmon needs ε₁ near −3.5 and a small ε₂.", "From 3.66 eV to 5.42 eV, ε₁ is negative for one polarisation and positive for another, and that is the widest of several such stretches. But to count as hyperbolic it has to be larger in size than ε₂ in both, and no such range is 0.05 eV wide. Within that stretch it comes nearest at 3.84 eV, where ε is 0.78 + 9.3i along a, 1.7 + 7.0i along b and −1.3 + 8.3i along c."]}, "run_times": {"this_property": ["r²SCAN single point with independent-particle optics (14 atoms, 200 k-points, 100-point k-mesh for the optics, 203 bands, k·p interpolation between the k-points): 2.5 min on 4 vCPUs (Intel Xeon)."]}}